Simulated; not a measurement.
{"formula": "NaMnPaS4", "space_group": "Imma", "property": "magnetic ground state among collinear orders", "method": {"name": "r²SCAN", "program": "dft", "known_error": "On insulators without a U in our tests, it told rightly whether a magnet has a net moment or is an antiferromagnet in 124 of 135, missed measured ordered moments by 0.4 μB on average, and gave an order to 9 of 22 that really have none. Its competing phases and elements may have used any of our builds. Put on one zero, their energies agreed within 0.13 meV per atom in nine of ten, but about one magnetic run in fifty ended in another state."}, "notes": ["The moments are spins alone, and a site's is that within a sphere whose radius is about 0.4 of its atom's shortest bond.", "The values with spin–orbit coupling rest on a further run, with no atom moved and the spins started along c. All the others leave it out.", "Few compounds of Pa have been made, so a missing competing phase is likelier than usual.", "With spin–orbit coupling a gap in r²SCAN is usually too narrow, so it needn't be nearer the real one than the gap without."], "caution": "Some of these results are doubtful; see the notes after them.", "structure": {"cell": {"a": 7.739, "b": 8.389, "c": 10.373}, "sites": [["Na", "4e", 0, 0.25, 0.6612], ["Mn", "4c", 0.25, 0.25, 0.25], ["Pa", "4a", 0, 0, 0], ["S", "8h", 0, 0.0477, 0.2472], ["S", "8i", 0.2186, 0.25, 0.9938]], "relaxed_in": "r²SCAN", "starting_structure": "a calculated one from the Alexandria database"}, "values": {"magnetic_order": "antiferromagnetic", "kind_of_order_is_decided_in_this_method": true, "net_moment_μB_per_formula_unit": 0.0, "site_moments_μB": {"Mn": [4.31, -4.31]}, "with_spin_orbit": {"sizes_of_spin_moments_μB": {"Mn": 4.31}}, "without_it_on_the_same_k_points": {"sizes_of_spin_moments_μB": {"Mn": 4.31}}, "list_of_orders": [{"order": "the ground state's order (spins opposed in all of the Mn–Mn pairs at 3.86 Å and none at 6.69 Å)", "energy_meV_per_magnetic_atom": -10.0}, {"order": "spins opposed in all of the Mn–Mn pairs at 3.86 Å and half at 6.69 Å", "energy_meV_per_magnetic_atom": -6.7}, {"order": "spins opposed in none of the Mn–Mn pairs at 3.86 Å and all at 6.69 Å", "energy_meV_per_magnetic_atom": -6.7}, {"order": "spins opposed in half of the Mn–Mn pairs at 3.86 Å and half at 6.69 Å", "energy_meV_per_magnetic_atom": -5.6}, {"order": "parallel spins", "energy_meV_per_magnetic_atom": 0}]}, "ground_state": {"method": "r²SCAN", "program": "dft", "energy_above_hull_meV_per_atom": 43}, "notes_on_the_results": {"notes": ["By their coarse meshes of k-points, the list's energies can be several meV off.", "Spins are opposed in all of the Mn–Mn pairs at 3.87 Å. The spins form alternating (100) layers, 3.9 Å apart.", "This is the lowest state found from seven collinear starts. The list's distances and energies, per Mn, are from rougher runs with fewer k-points, on the structure relaxed from parallel spins. With the two compared states relaxed and with the full k-points, this state lies 10.5 meV per Mn below parallel spins. The list leaves out further states, from −3.6 up.", "Without a U, the gap in r²SCAN of a compound with moments on an open d shell can be several times too narrow."]}}